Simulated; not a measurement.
{"formula": "Sr4Al6WO16", "space_group": "I-43m", "property": "spin–orbit splittings at the band edges", "method": {"name": "r²SCAN with spin–orbit coupling", "program": "dft", "known_error": "In our tests on 11 semiconductors with no atom heavier than tellurium, r²SCAN's split-off energies were typically 5% under the measured ones (in Carrier and Wei, arXiv:cond-mat/0403409), while its gaps are usually too narrow, and its spin splittings have had only one test against measurement (Sakano et al., arXiv:1205.3005)."}, "notes": ["The bands, and so the gap, were made self-consistent with spin–orbit coupling, with no atom moved.", "The remaining notes are on the crystal's structure and ground state.", "In a wide-gap oxide of Ti, V, Nb, Ta, Mo or W, the gap in r²SCAN is typically 0 to 15% below the measured edge of absorption, by our tests."], "values": {"r²SCAN_gap_without_the_coupling_eV": 4.17, "r²SCAN_gap_with_the_coupling_eV": 4.17, "valence_top_at": "Γ", "conduction_bottom_at": "Γ", "valence_spin_splitting_meV": 0, "valence_spin_splitting_coefficient_α_eV_Å": "under 0.05", "conduction_spin_splitting_meV": 0, "conduction_spin_splitting_coefficient_α_eV_Å": "under 0.05"}, "structure": {"cell": {"a": 9.532}, "sites": [["Sr", "8c", 0.2467, 0.2467, 0.2467], ["Al", "12d", 0.25, 0.5, 0], ["W", "2a", 0, 0, 0], ["O", "8c", 0.3927, 0.3927, 0.3927], ["O", "24g", 0.1582, 0.1582, 0.4953]], "relaxed_in": "r²SCAN", "starting_structure": "a calculated one from the Materials Project"}, "ground_state": {"method": "r²SCAN", "program": "dft", "energy_above_hull_meV_per_atom": 21, "magnetic_order": "none"}, "notes_on_the_results": {"notes": ["Without the coupling, neither edge is a threefold level that lies clear of the other bands, so no split-off energy is given.", "Spins at the valence edge: the band's two branches lie within 1 meV of each other. Near Γ they have no splitting that is linear in k, or one with a coefficient under 0.05 eV Å.", "Spins at the conduction edge: the band's two branches lie within 1 meV of each other. Near Γ they have no splitting that is linear in k, or one with a coefficient under 0.05 eV Å."]}, "run_times": {"this_property": ["r²SCAN+SOC single point with band energies (27 atoms, 3×3×3 k-mesh, with a search for the band edges): 2.1 min on 16 vCPUs (AMD EPYC)."]}}